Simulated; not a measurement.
{"formula": "Si0.633Ir0.367C", "space_group": "F-43m", "property": "random alloy", "of": {"alloy": "Si1-xIrxC", "x": 0.367}, "method": {"name": "r²SCAN on a special quasirandom cell of 60 atoms, at 0 K and without the entropy of mixing", "program": "The DFT code, and icet 4.0 for the arrangement", "known_error": "We have no test on such alloys, and in our tests on eight alloys of two metals, the mixing energy missed the measured or fitted one by 17 meV per atom on average, and by 48 in Cu–Au."}, "notes": ["Si and Ir differ by an odd number of valence electrons. The cell has no spin and no defect to compensate that, where a real alloy may trap or compensate its carriers.", "The distances are means over each shared site's 4 nearest atoms."], "values": {"mixing_energy_meV_per_atom": 250.6, "interaction_parameter_eV_per_shared_site": 2.158, "formation_energy_eV_per_atom": 0.234, "density_g_per_cm3": 7.48, "volume_Å3_per_atom": 11.13, "volume_above_vegards_law_percent": 1.4, "mean_nearest_neighbour_distances_Å": {"Si–C": 1.89, "Ir–C": 2.01}}, "structure": {"cell": {"a": 4.466}, "sites": [[{"Si": 0.633, "Ir": 0.367}, "4a", 0, 0, 0], ["C", "4c", 0.25, 0.25, 0.25]], "relaxed_in": "r²SCAN", "starting_structure": "one between the relaxed SiC and IrC, both begun in the structure of SiC, which is a measured one from the Crystallography Open Database"}, "ground_state": {"method": "r²SCAN", "program": "dft", "energy_above_hull_meV_per_atom": 582}, "notes_on_the_results": {"notes": ["The cell has no gap in r²SCAN, so HSE06 wasn't run.", "Among measured and predicted phases the hull is of Ir4Si5 (P2_1/m), C and SiC (P6_3mc), and lies 331 meV per atom below the end members in this structure, from which the mixing energy is taken.", "The mixing energy takes the end members on the cell's own k-points, and would be 250.4 meV per atom with them on their usual meshes. In our tests on small cells of metals, the k-points left errors of up to 4 meV per atom in the mixing energy.", "Neither end member was found to have moments, and the cell was calculated without spin. Another cell, which was started with parallel spins on Ir, gave a mixing energy of 250.6 meV per atom, at x = 0.367.", "The structure is the supercell's average, in SiC's symmetry, and the atoms lie up to 0.23 Å from its sites. A learned potential took the relaxation's first steps, and DFT finished it.", "The formation energy is relative to diamond Si, fcc Ir and graphite."]}, "run_times": {"this_property": ["r²SCAN single point, 2 runs (2 atoms): 6 s (12×12×12 k-mesh) and 9 s (432 k-points, spin-polarised) on 4 vCPUs (Intel Xeon).", "r²SCAN relaxation (2 atoms, 432 k-points, 4 steps): 5 s on 4 vCPUs (Intel Xeon).", "r²SCAN single point with band energies, 4 runs (2 atoms, 432 k-points): from 3 s (bands at 4 k-points) to 6 s (bands at 23 k-points) on 4 vCPUs (Intel Xeon), summing to 19 s.", "The learned potential PET-MAD, first guess at the structure, which DFT may not use (2 atoms): 11 s on 4 vCPUs (AMD EPYC).", "r²SCAN single point, 7 runs (2 atoms): from 4 s (13×13×13 k-mesh, spin-polarised, light settings) to 24 s (4,500 k-points) on 4 vCPUs, summing to 75 s.", "r²SCAN single point, 2 runs (60 atoms, 150 k-points): 2.8 to 4.0 min each on 16 vCPUs (Intel Xeon).", "r²SCAN relaxation, 4 runs (2 atoms): from 4 s (11×11×11 k-mesh, 2 steps) to 18 s (20×20×20 k-mesh, 5 steps) on 4 vCPUs, summing to 37 s.", "r²SCAN relaxation, 3 runs (60 atoms, 64 k-points, 6 steps): from 2.6 min to 6.9 min (spin-polarised) on 16 vCPUs (Intel Xeon), summing to 15 min.", "r²SCAN single point with band energies (2 atoms, 12×12×12 k-mesh, bands at 256 k-points): 8 s on 4 vCPUs (Intel Xeon).", "The learned potential PET-OMat, relaxations of the shaken end members, with the choice of their supercell (60 atoms): 36 s on 4 vCPUs (AMD EPYC).", "icet and the learned potential PET-OMat, search for a special quasirandom structure, and its relaxation to start DFT from (60 atoms): 40 s on 4 vCPUs (AMD EPYC).", "Together these used 6.1 vCPU-hours.", "Its runs, timed or not, include those on its pure end members."]}}